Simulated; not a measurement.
{"formula": "NbIr4Zn3", "space_group": "P4/mmm", "property": "orbital make-up of the electronic states", "method": {"name": "r²SCAN, with Löwdin's projections of the states", "program": "our DFT code", "known_error": "In our tests on 61 crystals, our DFT code and VASP agreed within 0.05 eV on a centre and 1 point on a share nine times in ten, but another choice of orbitals often changes a share by 10 to 60% of itself, and typically moves a centre by 0.1 eV, or by 0.3 for an early metal's d and 0.7 for a metal's p."}, "notes": ["Our DFT code projects the states on free atoms' orbitals, made orthogonal by Löwdin's method, and our own script averages over energy, so counts and shares are approximate.", "A shell's centre is the mean energy of the middle 80% of its filled states, over all its element's atoms, and its marks are the means around their 10% and 90% points. Its count includes its share of the bonds, so a formally empty shell has one too.", "In our tests against measurement (in arXiv:1505.05245 and arXiv:2007.11150), r²SCAN put the d states of Zn and Cd 1.6 to 3.2 eV too high.", "Energies are from the Fermi level, and states are counted down to −12 eV, or −17 for Nb 4d and Zn 3d. A shell may have gaps between its marks, so its centre is a mean and needn't be a level. Weight in a distant band can pull a mark far out, and the centre too.", "Densities of states are of both spins, and are converged to about 5%, except beside narrow peaks and in dips. Those at the Fermi level are averaged over about 0.1 eV, so beside a steep edge they take in its tail.", "The rest of the states lies in shells that aren't named, such as most elements' outer s, or in no orbital, as between the atoms. Most metals' empty p shells aren't projected on, so their neighbours' counts and shares take in part of that weight.", "These states are calculated without spin–orbit coupling, which would split Ir 5d."], "structure": {"cell": {"a": 4.296, "c": 6.142}, "sites": [["Nb", "1a", 0, 0, 0], ["Ir", "4i", 0, 0.5, 0.2559], ["Zn", "1b", 0, 0, 0.5], ["Zn", "1c", 0.5, 0.5, 0], ["Zn", "1d", 0.5, 0.5, 0.5]], "relaxed_in": "r²SCAN", "starting_structure": "a calculated one from the Alexandria database"}, "values": {"filled_shells": {"Nb 4d": {"electrons_per_atom": 4.2, "centre_eV": -3.9, "lower_mark_eV": -6.6, "upper_mark_eV": -1.4}, "Ir 5d": {"electrons_per_atom": 8.3, "centre_eV": -3.0, "lower_mark_eV": -5.9, "upper_mark_eV": -1.1}, "Zn 3d": {"electrons_per_atom": 10.0, "centre_eV": -7.21, "lower_mark_eV": -7.7, "upper_mark_eV": -5.9}}, "states_at_the_fermi_level_per_eV_per_atom": 0.21, "mean_states_per_eV_per_atom_in_ranges_from_the_fermi_level": {"−1.5 to 0 eV": 0.66, "−0.3 to 0 eV": 0.22, "0 to 0.3 eV": 0.19, "0 to 1.5 eV": 0.43}, "shares_at_the_fermi_level_percent": {"Ir 5d": 60, "Nb 4d": 18, "Zn 3d": 2, "the rest": 20}, "states_at_the_fermi_level_per_eV_per_atom_of_its_element": {"Nb 4d": 0.29, "Ir 5d": 0.25, "Zn 3d": 0.011}}, "ground_state": {"method": "r²SCAN", "program": "our DFT code", "energy_above_hull_meV_per_atom": 50, "magnetic_order": "none"}, "notes_on_the_results": {"notes": ["Within 1.5 eV of the Fermi level the density of states, per eV and atom and averaged over about 0.1 eV, is highest (1.21) at the lower end of that range. Within 1.5 eV of the Fermi level it is lowest (0.14) at +0.45 eV."]}, "run_times": {"this_property": ["Our DFT code, r²SCAN single point with density of states (8 atoms, 384 k-points, 2,475-point k-mesh for the density of states): 55 s on 4 vCPUs (Intel Xeon)."]}}